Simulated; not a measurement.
{"series": "Loss of NH2 from P(NH2)Z2 as a radical, in the gas", "what_changes": "the ligand Z, which stays", "about": "These values are gathered from the members' own records, and the series may have further members that aren't given here. A pair of members is compared in the methods that have both. The methods disagree on it if two put it in opposite orders, each by more than any stated margin, and it's otherwise too close to tell if one is within that margin. Signs are counted likewise. A percentage is null where the mean size is within the margin. Agreement between methods doesn't show that they're right.", "quantities": [{"quantity": "the reaction's enthalpy at 298 K, in kJ/mol", "methods_and_checks": ["Single points, in Gaussian bases, on PBE0-D3(BJ) structures, with shared vibrational and spin–orbit terms. CCSD(T) is in a triple-zeta basis, with MP2's correction to quadruple zeta. A member may never have been made. The check that follows covers only the members that are marked as within it. On 36 measured main-group bond enthalpies (nearly all to H, halogens or alkyls, and none of them to Ga or In), ωB97M-V is off by a mean of 10 kJ/mol (3.1%), and passes the marks that were set beforehand."], "members": [{"member": "PH2(NH2) (Z = H)", "ωB97M-V": 324.8, "PBE0-D3(BJ)": 311.4, "r²SCAN-D4": 294.8, "ωB97M(2)": 324.4, "CCSD(T)": 311.6}, {"member": "PMe2(NH2) (Z = Me)", "ωB97M-V": 345.7, "PBE0-D3(BJ)": 329.0, "r²SCAN-D4": 314.4, "ωB97M(2)": 346.5, "CCSD(T)": 335.1}, {"member": "PCl2(NH2) (Z = Cl)", "ωB97M-V": 345.0, "PBE0-D3(BJ)": 329.3, "r²SCAN-D4": 316.7, "ωB97M(2)": 345.5, "CCSD(T)": 334.0}, {"member": "P(NH2)3 (Z = NH2, amido)", "ωB97M-V": 349.9, "PBE0-D3(BJ)": 334.7, "r²SCAN-D4": 322.4, "ωB97M(2)": 352.4, "CCSD(T)": 343.4}], "agreement": {"margin": 4.0, "all methods": {"on_each_member's_sign": {"agree": 4, "disagree": 0}, "on_each_pair's_order": {"agree": 5, "disagree": 0, "too_close_to_tell": 1}}, "PBE0-D3(BJ) against ωB97M-V": {"on_each_member's_sign": {"agree": 4, "disagree": 0}, "on_each_pair's_order": {"agree": 5, "disagree": 0, "too_close_to_tell": 1}, "mean_difference": -15.2, "mean_absolute_difference_as_percent_of_the_mean_size": 4.5, "mean_absolute_difference_in_changes_between_members_as_percent_of_their_mean_size": 13.7}, "r²SCAN-D4 against ωB97M-V": {"on_each_member's_sign": {"agree": 4, "disagree": 0}, "on_each_pair's_order": {"agree": 5, "disagree": 0, "too_close_to_tell": 1}, "mean_difference": -29.3, "mean_absolute_difference_as_percent_of_the_mean_size": 8.6, "mean_absolute_difference_in_changes_between_members_as_percent_of_their_mean_size": 17.2}, "ωB97M(2) against ωB97M-V": {"on_each_member's_sign": {"agree": 4, "disagree": 0}, "on_each_pair's_order": {"agree": 5, "disagree": 0, "too_close_to_tell": 1}, "mean_difference": 0.85, "mean_absolute_difference_as_percent_of_the_mean_size": 0.3, "mean_absolute_difference_in_changes_between_members_as_percent_of_their_mean_size": 11.8}, "CCSD(T) against ωB97M-V": {"on_each_member's_sign": {"agree": 4, "disagree": 0}, "on_each_pair's_order": {"agree": 5, "disagree": 0, "too_close_to_tell": 1}, "mean_difference": -10.3, "mean_absolute_difference_as_percent_of_the_mean_size": 3.0, "mean_absolute_difference_in_changes_between_members_as_percent_of_their_mean_size": 27.0}}}, {"quantity": "the length of the bond that breaks, in Å", "methods_and_checks": ["Relaxed in PBE0-D3(BJ), in the DFT code. On 33 measured gas-phase bond lengths, PBE0-D3(BJ) is off by a mean of 0.009 Å (0.5%), and passes the marks that were set beforehand."], "members": [{"member": "PH2(NH2) (Z = H)", "PBE0-D3(BJ)": 1.703}, {"member": "PMe2(NH2) (Z = Me)", "PBE0-D3(BJ)": 1.705}, {"member": "PCl2(NH2) (Z = Cl)", "PBE0-D3(BJ)": 1.663}, {"member": "P(NH2)3 (Z = NH2, amido)", "PBE0-D3(BJ)": 1.726}]}]}